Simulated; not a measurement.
{"property": "XPS core-level shifts at a defect", "host": "hafnon, HfSiO₄", "formula": "HfSiO4", "space_group": "I4_1/amd", "defect": "B on a site of Si next to Y on a site of Hf", "symbol": "B_Si–Y_Hf(0)", "charge": 0, "series": ["Core-level shifts of B in hafnon, HfSiO₄", "Core-level shifts of Y in hafnon, HfSiO₄"], "method": "Every value is calculated by DFT, and not measured, in the plane-wave PAW program VASP 6.6.1. The cell has 180 sites, on a lattice from r²SCAN in our DFT code, with one mean-value k-point, a cutoff of 410 eV and the PAW files B_GW, Hf_sv_GW, O, Si_GW and Y_sv. The start is the lowest state of this charge in an earlier search of many sites, shapes and spins, in r²SCAN and HSE06. Its relaxation is in the meta-GGA r²SCAN, as a closed shell. That state's bonds, charges and core levels are used to choose at most three atoms, within 5.5 Å of the defect. On that structure, r²SCAN, the screened hybrid HSE06 and the GGA PBEsol give each one's binding energy as the difference of two total energies (ΔSCF), without and with a whole core hole. Its electron leaves the cell, the valence electrons relax, and the atoms and the other core electrons are held. The hole has no spin, and there is no spin–orbit coupling. Such an energy holds a constant of the PAW file, so only its shift is given, from a reference in the same supercell. Our own code aligns each cell with the perfect one by its far atoms' core levels, and takes out the potential of a charged defect's images, as Kumagai and Oba's point charges (Phys. Rev. B 89, 195205) in the crystal's calculated static permittivity. Bader charges are from critic2, with the smooth valence density summed in the whole density's basins, so they can differ from all-electron ones. The warm-ups start from neutral atoms' density, which in a charged cell draws a harmless warning from VASP's mixer (BRMIX).", "definitions": "A positive shift is to a higher binding energy. It's that between two peaks of one sample, with one Fermi level, in the limit of few defects. A defect that moves the Fermi level also moves all the peaks together, which isn't counted. A charged defect's own potential is counted, with no screening by free carriers or by a nearby defect of the other sign. The initial-state part is from the Kohn–Sham core level in the ground state, and the screening part is the rest, which is negative where the electrons screen the hole better than at the reference. The final state is the one that an SCF with a closed shell reached, and there are no satellites, widths or intensities. Few atoms lie beside a dilute defect, so a shift doesn't show that its peak could be seen. A small v is a vacancy.", "lab_check": "This method missed its lab check, whose mark was a mean miss of 25%. On 36 shifts of a host's atom with one or two known bonds changed, r²SCAN's mean miss was 0.63 eV, or 56% of the measured shifts' mean size (59% in HSE06 and 52% in PBEsol). Of the 34 that were measured at 0.3 eV or more, it gave 33 the right sign and 1 almost no shift, but it gave the smaller shift of Si–H in silicon the wrong sign. All are lines of O, C, Si, Ge or As, so no metal's line was checked, and none was measured at a lone defect in a bulk crystal. They are of the same bond at a surface, at an interface or in a film, where its strain, screening and charge differ. Our shift was too large in 13 of the 14 where our defect was charged (mostly O–H), and too small in 15 of the 22 where it was neutral. On 6 shifts between two forms of a guest, mostly in heavily doped or implanted samples, r²SCAN's mean miss was 2.55 eV (89%), with every sign right. Most of that miss is from two shifts in SiO₂ between forms of opposite charge, which it made about 2.5 times too large.", "known_error": "In our tests in r²SCAN, a cell about twice as large moved 35 shifts at 16 charged defects by a mean 0.02 eV (1.5% of their mean size) and at most 0.08, and 12 shifts at 6 neutral ones by a mean 0.04 eV (6%) and at most 0.15, at a deep defect in silicon. A cutoff of 600 eV with harder PAW files for the light elements moved 20 shifts by a mean 0.01 eV (0.7%). Like atoms' core levels in the perfect cells differ by up to 0.04 eV, and mostly by under 0.01, so a shift of under 0.1 eV means little. Searching 61 defects again, with three times the random moves, found a lower state at 7 of their 183 stable charges (4%).", "notes": ["In our test on one pair of gas molecules, the frozen core of this PAW file for B made the B 1s shift 7% larger than all-electron ΔSCF's in PySCF."], "lines": [{"line": "B 1s", "atom": "B1", "which": "the defect's own B", "neighbours_in_r²SCAN": "4 O at 1.38 to 1.54 Å", "Bader_charge_in_r²SCAN_e": 2.38, "against": "the line of B_Si(-1) in the same crystal", "shift_eV": {"r²SCAN": 1.09, "HSE06": 1.16, "PBEsol": 0.94}, "agreement_between_methods": "The three methods agree on the sign. They span 0.22 eV, or 21% of their mean size.", "parts_in_r²SCAN_eV": {"initial_state": 0.9, "screening": 0.19}, "alignment_and_images_included_in_r²SCAN_eV": 0.23, "reference_sites_in_r²SCAN": [{"neighbours": "4 O at 1.51 Å", "Bader_charge_e": 2.38}]}, {"line": "Y 3d", "atom": "Y2", "which": "the defect's own Y", "neighbours_in_r²SCAN": "8 O at 2.18 to 2.64 Å", "Bader_charge_in_r²SCAN_e": 2.29, "against": "the line of Y_Hf(-1) in the same crystal", "shift_eV": {"r²SCAN": 0.79, "HSE06": 0.81, "PBEsol": 0.76}, "agreement_between_methods": "The three methods agree on the sign. They span 0.05 eV, or 6% of their mean size.", "parts_in_r²SCAN_eV": {"initial_state": 0.85, "screening": -0.06}, "alignment_and_images_included_in_r²SCAN_eV": 0.22, "reference_sites_in_r²SCAN": [{"neighbours": "8 O at 2.22 to 2.38 Å", "Bader_charge_e": 2.29}]}, {"line": "O 1s", "atom": "O6", "which": "the O whose bonds the defect changes most, or one of several such, which is on or near a site of its own, 1.5 Å from the nearest part of the defect", "neighbours_in_r²SCAN": "1 B at 1.54 Å, 1 O at 1.54 Å, 1 Hf at 2.25 Å and 1 Y at 2.64 Å", "Bader_charge_in_r²SCAN_e": -0.8, "against": "the line of O in the perfect crystal", "no_value": {"r²SCAN": "With the core hole, the far atoms feel about half of the usual charge or less, by a rough test of ours. So unless a filled defect level is only polarised, the valence band may have given the defect much of an electron, leaving a hole spread over the cell, whose energy this cell can't give."}}], "structure_in_r²SCAN": {"shape": "One B lies 0.37 Å from a 4-fold site of Si, with 4 O at 1.38 to 1.54 Å. One Y lies on an 8-fold site of Hf, with 8 O at 2.18 to 2.64 Å. Those two atoms are 3.82 Å apart. Of the host's other atoms, these have drawn together: O–O from 2.43 to 1.54 Å.", "largest_force_eV_per_Å": 0.02, "triplet_above_the_closed_shell_at_this_structure_and_k_point_eV": 2.02, "nearest_and_most_shifted_atoms": {"columns": "atom, x, y and z (Å from the defect's middle), Bader charge (e), and initial-state shift (eV; B 1s, Hf 4f, O 1s, Si 2p and Y 3d) from its own site in the perfect crystal, or for one of the defect's own atoms from its reference", "rows": ["B1 1.673 0.002 0.920 +2.38 +0.90", "Y2 -1.672 -0.002 -0.920 +2.29 +0.85", "O3 1.646 -1.144 1.686 -1.47 -0.09", "O4 1.648 1.149 1.687 -1.47 -0.08", "O5 2.462 0.002 -0.382 -0.81 +2.80", "O6 0.926 0.003 -0.431 -0.80 +2.79", "O7 -3.815 -0.006 -0.543 -1.50 -0.37", "O8 -1.616 2.170 -1.329 -1.51 -0.46", "O9 -1.617 -2.174 -1.333 -1.51 -0.45", "O10 -1.585 1.247 1.058 -1.50 -0.28", "O11 -1.587 -1.253 1.058 -1.50 -0.27", "O12 -2.895 0.002 -2.932 -1.50 -0.33", "O13 -0.378 0.001 -2.897 -1.50 -0.01", "Hf14 1.647 0.004 3.579 +2.73 -0.25", "Si15 -1.619 -0.003 2.084 +3.19 -0.20", "Si16 -1.635 0.002 -3.938 +3.19 -0.08", "Hf17 5.079 -0.003 -0.935 +2.71 +0.45", "O18 3.755 -0.003 -2.765 -1.48 +0.36"]}, "references": {"B_Si(-1)": "One B lies on a 4-fold site of Si, with 4 O at 1.51 Å.", "Y_Hf(-1)": "One Y lies on an 8-fold site of Hf, with 8 O at 2.22 to 2.38 Å."}, "primitive_cell_Å": ["3.2906 3.2906 2.9854", "-3.2906 -3.2906 2.9854", "3.2906 -3.2906 -2.9854"], "supercell_matrix": [[3, 1, 1], [-1, 0, 2], [-2, -3, -2]], "nearest_image_Å": 13.7}, "run_times": ["r²SCAN relaxation in VASP, with core levels and a triplet's single point, 3 runs (180 atoms): 1,153 to 1,445 s each on 16 vCPUs (AMD EPYC, Intel Xeon).", "r²SCAN relaxation of the perfect cell in VASP, with core levels (180 atoms): 632 s on 16 vCPUs (AMD EPYC).", "r²SCAN single point in VASP, and its Bader charges in critic2, 4 runs (180 atoms): 389 to 880 s each on 16 vCPUs (AMD EPYC, Intel Xeon).", "r²SCAN single points without a core hole and with each, in VASP, from a semilocal warm-up, 4 runs (180 atoms): 571 to 2,598 s each on 16 vCPUs (AMD EPYC, Intel Xeon).", "HSE06 single point without a core hole, in VASP, from a semilocal warm-up, 4 runs (180 atoms): 2,209 to 2,858 s each on 16 vCPUs (AMD EPYC, Intel Xeon).", "HSE06 single point with a core hole, in VASP, from a semilocal warm-up, 5 runs (180 atoms): 1,909 to 3,430 s each on 16 vCPUs (AMD EPYC).", "PBEsol single points without a core hole and with each, in VASP, from a semilocal warm-up, 4 runs (180 atoms): 551 to 1,273 s each on 16 vCPUs (AMD EPYC, Intel Xeon).", "PBEsol single point without a core hole, in VASP, from a semilocal warm-up (180 atoms): 259 s on 16 vCPUs (AMD EPYC)."]}